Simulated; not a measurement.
{"formula": "Ca4Bi2O", "space_group": "I4/mmm", "property": "orbital make-up of the electronic states", "method": {"name": "r²SCAN+rVV10, with Löwdin's projections of the states", "program": "our DFT code", "known_error": "In our tests on 61 crystals, our DFT code and VASP agreed within 0.05 eV on a centre and 1 point on a share nine times in ten, but another choice of orbitals often changes a share by 10 to 60% of itself, and typically moves a centre by 0.1 eV, or by 0.3 for an early metal's d and 0.7 for a metal's p."}, "notes": ["Our DFT code projects the states on free atoms' orbitals, made orthogonal by Löwdin's method, and our own script averages over energy, so counts and shares are approximate.", "A shell's centre is the mean energy of the middle 80% of its filled states, over all its element's atoms, and its marks are the means around their 10% and 90% points. Its count includes its share of the bonds, so a formally empty shell has one too.", "What a shell has below the lowest energy that is counted, as in the 2s bands of N, O and F, is left out, so its count can be short.", "Energies are from the valence-band top, and states are counted down to −12 eV, or −17 for Bi 6s. A shell may have gaps between its marks, so its centre is a mean and needn't be a level. Weight in a distant band can pull a mark far out, and the centre too.", "The shares of the highest filled and the lowest empty state are means over any states that are degenerate with them. Those within 0.3 eV can differ, since a flatter band nearby can outweigh that state.", "The rest of the states lies in shells that aren't named, such as most elements' outer s, or in no orbital, as between the atoms. Most metals' empty p shells aren't projected on, so their neighbours' counts and shares take in part of that weight.", "The empty d shell of Ca is projected on for the shares, and not for the counts.", "The d shell of Ca is wide enough to take in part of the neighbours' states, so its weight in the filled states can be too high.", "These states are calculated without spin–orbit coupling, which would split Bi 6p.", "The remaining notes are on the crystal's structure and ground state.", "Without spin–orbit coupling, the gap in r²SCAN+rVV10 of a compound of Pb, Bi or Po can be far wider than the real one, as it is in PbTe and Bi₂Te₃.", "With spin–orbit coupling a gap in r²SCAN+rVV10 is usually too narrow, so it needn't be nearer the real one than the gap without."], "values": {"filled_shells": {"Bi 6s": {"electrons_per_atom": 1.8, "centre_eV": -10.14, "lower_mark_eV": -10.4, "upper_mark_eV": -9.7}, "Bi 6p": {"electrons_per_atom": 5.0, "centre_eV": -1.55, "lower_mark_eV": -2.6, "upper_mark_eV": -0.8}, "O 2p": {"electrons_per_atom": 5.4, "centre_eV": -3.99, "lower_mark_eV": -4.4, "upper_mark_eV": -3.0}}, "shares_within_0.3_eV_of_the_valence_band_top_percent": {"Bi 6p": 81, "Ca 3d": 12, "O 2p": 4, "the rest": 3}, "shares_within_0.3_eV_of_the_conduction_band_bottom_percent": {"Ca 3d": 84, "Bi 6p": 3, "Bi 6s": 1, "the rest": 12}, "shares_of_the_highest_filled_state_percent": {"Bi 6p": 87, "Ca 3d": 6, "O 2p": 4, "the rest": 2}, "shares_of_the_lowest_empty_state_percent": {"Ca 3d": 90, "the rest": 10}}, "structure": {"cell": {"a": 4.716, "c": 16.418}, "sites": [["Ca", "4c", 0, 0.5, 0], ["Ca", "4e", 0, 0, 0.1631], ["Bi", "4e", 0, 0, 0.3594], ["O", "2a", 0, 0, 0]], "relaxed_in": "r²SCAN+rVV10", "starting_structure": "a calculated one from the Materials Project"}, "ground_state": {"method": "r²SCAN+rVV10", "program": "our DFT code", "energy_above_hull_meV_per_atom": 0, "magnetic_order": "none"}, "run_times": {"this_property": ["Our DFT code, r²SCAN+rVV10 single point with density of states, 2 runs (7 atoms, 6×6×6 k-mesh, 12×12×12 k-mesh for the density of states): 12 to 13 s each on 16 vCPUs (AMD EPYC).", "Of these, the runs added for the analysis of the shells used 3.5 vCPU-minutes.", "Of these, the runs added for the analysis of the band edges used 3.2 vCPU-minutes."]}}